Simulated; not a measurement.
{"guest": "S", "face": "IrSi(011)", "about": "S in place of Si, from the face inwards. That bears on whether it gathers at the face of a growing film of IrSi, or is buried in it. The face was cut from the crystal with a = 5.56, b = 3.29, c = 6.27 Å, with Si outermost.", "method": "Plane-wave PAW DFT in VASP 6.6.1, with its usual datasets at 450 eV. rev-vdW-DF2 made the structures, from the proposals of the learned potential PET-MAD. RPBE, BEEF-vdW and r²SCAN+rVV10 are single points on those, with all lengths scaled to each one's own lattice. The face is an ideal one, in a small cell with no other defect, and energies are electronic unless they say otherwise. The slab is Ir32Si32, 10.3 Å thick with its lowest 20 atoms held, in a cell of 0.79 nm² by 24.1 Å. Its k-mesh is 3×3 for structures and 4×4 shifted for energies, which are extrapolated from a Gaussian smearing of 0.2 eV, and have a dipole correction. The slab's runs have no spin, and each state was tested for a magnet from one start in rev-vdW-DF2. Against rev-vdW-DF2's, lengths are +0.6% in RPBE, +0.3% in BEEF-vdW, -0.5% in r²SCAN+rVV10. The guest is counted from H2S less H2, in the gas, and the atom that it replaces from solid Si, which needn't be in equilibrium with this compound.", "search": "One Si atom was replaced in each of 4 of its planes. At each site, PET-MAD relaxed 32 starts up to 1.5 Å off the site, and DFT the lowest one or two that stayed within 2.4 Å of it and left the other atoms on theirs. Any structure in which whole planes of the film had slid was set aside, even if lower, since these values are for the unfaulted film. The guest may be lower between the atoms, on top of the face, or where a neighbour has filled the site, none of which is sought here, and nor is any barrier.", "known_errors": ["Our check against measurements, mostly quoted ones, had only lone atoms in pure metals, with no halogen and only two on a lattice site. It added the interstitials' zero-point energies. For the deepest H's energy against the enthalpy of solution in the bulk, in 14 cases (H), rev-vdW-DF2 was off by a mean 0.11 eV (24% of their mean size), and by 21% in the changes between them, which met our mark. The first figure is 42% in RPBE, 52% in BEEF-vdW and 23% in r²SCAN+rVV10. For the face's state against the deepest, beside the enthalpy of segregation, in 15 cases (C, S, Si and H), rev-vdW-DF2 was off by a mean 0.29 eV (23% of their mean size), and by 56% in the changes between them, which missed our mark. The first figure is 25% in RPBE, 25% in BEEF-vdW and 30% in r²SCAN+rVV10. Those on a lattice site were off by 0.70 eV (50%) and 0.75 eV (79%), against measurements that we had marked beforehand as weak.", "In random samples, the differences between a case's states and tops moved by a mean 0.01 eV (1% of their mean size) and at most 0.10 eV, in 174 cases, with two more k-points each way in rev-vdW-DF2. Lone atoms' formation energies then moved by a mean 0.01 eV (1% of their mean size) and at most 0.14 eV, in 171 cases. The Bader charges' grid wasn't tested.", "Our DFT code, a second code with its own datasets, differed on the energies between states and tops by a mean 0.02 eV (1% of their mean size) and at most 0.14 eV, in 122 cases, and in r²SCAN+rVV10 by a mean 0.02 eV (1% of their mean size) and at most 0.15 eV, in 122 cases. It didn't repeat the formation energies.", "On lattice sites, a larger slab moved those differences in rev-vdW-DF2 by a mean 0.11 eV (13% of their mean size) and at most 0.53 eV, in 18 cases, and the formation energies by a mean 0.09 eV (5% of their mean size) and at most 0.59 eV, in 20 cases.", "Between the atoms, a larger slab moved those differences in rev-vdW-DF2 by a mean 0.08 eV (4% of their mean size) and at most 0.37 eV, in 9 cases, and the formation energies by a mean 0.05 eV (4% of their mean size) and at most 0.20 eV, in 9 cases.", "With three times the starts, on the same potential, 1 of 119 states and 1 of 15 tops were new or over 0.05 eV lower."], "sites": [{"site_under_the_outermost_atoms_Å": 0.0, "the_guest_lies": "in the site", "formation_energy_eV": {"rev-vdW-DF2": -0.03, "RPBE": 0.5, "BEEF-vdW": 0.14, "r²SCAN+rVV10": 0.1, "range": "0.53 eV, 275% of their mean size", "signs": "too near zero to tell"}, "energy_over_that_at_4.5_Å_eV": {"rev-vdW-DF2": -1.53, "RPBE": -1.63, "BEEF-vdW": -1.68, "r²SCAN+rVV10": -1.64, "range": "0.15 eV, 9% of their mean size", "signs": "agree"}, "in_rev-vdW-DF2": {"move_off_the_site_Å": 0.29, "height_over_the_clean_face's_outermost_atoms_Å": 0.29, "nearest_neighbours_Å": {"Ir": [2.45, 2.49, 2.49, 2.49], "Si": [2.77]}, "bader_charge_e": -0.33, "largest_move_of_a_film_atom_Å": 0.1, "it_and_its_neighbours_Å": "S 0.00 0.00 0.29; Ir 2.23 0.50 -0.61; Ir -0.16 2.25 -0.75; Ir -2.29 0.43 -0.59; Ir 0.97 -1.99 -0.85; Si -1.34 -1.60 -1.54"}}, {"site_under_the_outermost_atoms_Å": 1.5, "the_guest_lies": "beside or over the vacancy, rather than in it", "formation_energy_eV": {"rev-vdW-DF2": 1.31, "RPBE": 1.66, "BEEF-vdW": 1.31, "r²SCAN+rVV10": 1.4, "range": "0.35 eV, 25% of their mean size", "signs": "agree"}, "energy_over_that_at_4.5_Å_eV": {"rev-vdW-DF2": -0.2, "RPBE": -0.47, "BEEF-vdW": -0.51, "r²SCAN+rVV10": -0.34, "range": "0.31 eV, 82% of their mean size", "signs": "agree"}, "in_rev-vdW-DF2": {"move_off_the_site_Å": 2.01, "height_over_the_clean_face's_outermost_atoms_Å": 0.47, "nearest_neighbours_Å": {"Ir": [2.33, 2.43, 2.45], "Si": [2.53]}, "bader_charge_e": -0.39, "largest_move_of_a_film_atom_Å": 1.02, "it_and_its_neighbours_Å": "S 0.00 0.00 0.47; Ir -0.06 2.12 -0.50; Ir -2.21 0.32 -0.49; Ir 2.23 0.13 -0.55; Si -1.10 -1.74 -1.00"}}, {"site_under_the_outermost_atoms_Å": 2.7, "the_guest_lies": "in the site", "formation_energy_eV": {"rev-vdW-DF2": 1.93, "RPBE": 2.59, "BEEF-vdW": 2.28, "r²SCAN+rVV10": 2.21, "range": "0.66 eV, 29% of their mean size", "signs": "agree"}, "energy_over_that_at_4.5_Å_eV": {"rev-vdW-DF2": 0.42, "RPBE": 0.45, "BEEF-vdW": 0.46, "r²SCAN+rVV10": 0.47, "range": "0.05 eV, 11% of their mean size", "signs": "agree"}, "in_rev-vdW-DF2": {"move_off_the_site_Å": 0.21, "height_over_the_clean_face's_outermost_atoms_Å": -2.66, "nearest_neighbours_Å": {"Ir": [2.33, 2.39, 2.43, 2.45, 2.46, 2.52], "Si": [2.83]}, "bader_charge_e": -0.23, "largest_move_of_a_film_atom_Å": 0.28, "it_and_its_neighbours_Å": "S 0.00 0.00 -2.66; Ir 0.36 1.08 -0.62; Ir -0.97 2.04 -3.42; Ir 2.19 -0.39 -3.63; Ir 0.14 -2.32 -3.45; Ir -0.94 -1.39 -0.86; Ir -2.30 -0.45 -3.57; Si 1.28 1.70 -4.52"}}, {"site_under_the_outermost_atoms_Å": 4.5, "the_guest_lies": "in the site", "formation_energy_eV": {"rev-vdW-DF2": 1.51, "RPBE": 2.14, "BEEF-vdW": 1.82, "r²SCAN+rVV10": 1.74, "range": "0.63 eV, 35% of their mean size", "signs": "agree"}, "in_rev-vdW-DF2": {"move_off_the_site_Å": 0.28, "height_over_the_clean_face's_outermost_atoms_Å": -4.43, "nearest_neighbours_Å": {"Ir": [2.38, 2.4, 2.45, 2.48, 2.63, 2.72], "Si": [2.87, 2.89]}, "bader_charge_e": -0.3, "largest_move_of_a_film_atom_Å": 0.37, "it_and_its_neighbours_Å": "S 0.00 0.00 -4.43; Ir -0.35 -0.89 -6.61; Ir -2.14 0.43 -3.42; Ir 1.04 -2.03 -3.54; Ir -0.10 2.35 -3.64; Ir 2.36 0.47 -3.37; Ir 1.01 1.57 -6.41; Si -1.30 -1.65 -2.48; Si -2.61 -0.52 -5.57"}}], "doubts": ["Some of these results are doubtful; see the notes after them."], "notes_on_the_results": {"doubts": ["The state at 4.5 Å has a whole plane of the film shifted sideways by 0.3 Å, so its energy may depend on the slab's size."]}, "run_times": ["rev-vdW-DF2 single points on a crystal at several volumes in VASP, 2 runs (2 to 8 atoms): 395 to 931 s each on 16 vCPUs (AMD EPYC).", "RPBE single points on a crystal at several volumes in VASP, 2 runs (2 to 8 atoms): 23 to 225 s each on 16 vCPUs (AMD EPYC).", "BEEF-vdW single points on a crystal at several volumes in VASP, 2 runs (2 to 8 atoms): 395 to 875 s each on 16 vCPUs (AMD EPYC).", "r²SCAN+rVV10 single points on a crystal at several volumes in VASP, 2 runs (2 to 8 atoms): 367 to 589 s each on 16 vCPUs (AMD EPYC).", "a search with the learned potential PET-MAD, 5 runs (64 atoms): 57 to 78 s each on 16 vCPUs (AMD EPYC).", "rev-vdW-DF2 relaxation of a slab in VASP, with the learned potential PET-MAD choosing the steps, 7 runs (64 atoms): 714 to 1,752 s each on 16 vCPUs (AMD EPYC, Intel Xeon).", "rev-vdW-DF2 single point on a slab in VASP, with Bader's charges by critic2, 6 runs (64 atoms): 378 to 742 s each on 16 vCPUs (AMD EPYC).", "RPBE, BEEF-vdW and r²SCAN+rVV10 single points on a slab in VASP, 5 runs (64 atoms): 1,729 to 2,971 s each on 16 vCPUs (AMD EPYC, Intel Xeon).", "rev-vdW-DF2 test for spin in VASP, 5 runs (64 atoms): 1,142 to 1,722 s each on 16 vCPUs (AMD EPYC, Intel Xeon).", "rev-vdW-DF2 relaxation of a molecule, and its single points in four functionals, in VASP, 2 runs (2 to 3 atoms): 132 to 206 s each on 16 vCPUs (AMD EPYC)."]}